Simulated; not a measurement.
{"formula": "Se", "space_group": "C222_1", "property": "relaxed structure and formation energy", "method": {"name": "r²SCAN+rVV10", "program": "dft", "known_error": "On crystals of molecules or chains in our tests, it missed measured formation enthalpies by 0.07 eV per atom and volumes by 3% on average. Its competing phases and elements may have used any of our builds. Put on one zero, their energies agreed within 0.13 meV per atom in nine of ten, but about one magnetic run in fifty ended in another state."}, "notes": ["The hull is built from a list of measured and predicted phases of these elements, in the same method. Most of those were relaxed by a learned potential and then loosely by DFT, which in a few left the potential's cell as it was.", "The formation energy is relative to trigonal Se.", "The gap in r²SCAN+rVV10 is typically 20 to 30% too narrow, by our tests."], "structure": {"cell": {"a": 5.476, "b": 8.502, "c": 5.019}, "sites": [["Se", "8c", 0.1933, 0.1049, 0.1689]], "relaxed_in": "r²SCAN+rVV10", "before_relaxation": {"source": "a calculated one from the Alexandria database", "space_group": "P1", "cell": {"a": 5.113, "b": 5.652, "c": 5.719, "alpha": 78.83, "beta": 69.85, "gamma": 89.43}, "sites": [["Se", "1a", 0, 0, 0], ["Se", "1a", 0.0767, 0.1593, 0.3199], ["Se", "1a", 0.3693, 0.7505, 0.8209], ["Se", "1a", 0.4496, 0.4695, 0.1409]]}}, "values": {"formation_energy_eV_per_atom": 0.039, "energy_above_hull_meV_per_atom": 39, "cohesive_energy_eV_per_atom": 2.66, "band_gap_eV": 1.49, "gap_is_direct": false, "least_direct_gap_eV": 1.66, "density_g_per_cm3": 4.49, "volume_Å3_per_atom": 29.21, "magnetic_order": "none", "dimensions_of_bonding": 1, "is_polar": false, "nearest_neighbours_Å": {"Se–Se": 2.27}, "neighbours": {"Se": "2 Se at 2.27 and 2.46 Å (104° apart)"}}, "measured": ["Measured on Se (grey selenium): band gap 1.8 eV (300 K).", "Measured on Se (hexagonal, P3121): band gap 1.74 eV (300 K).", "Measured on Se (trigonal): band gap 1.8 eV (300 K, direct).", "Measured on Se (P3121): cohesive energy 227 kJ/mol (atomisation energy).", "Measured on Se (metallic, P3121): density 4.79 g/cm³ (298 K).", "Measured on Se (grey, P3121): density 4810 kg/m³, or 4.81 g/cm³.", "Measured on Se (hexagonal chains, P3121): density 4.81 g/cm³ (298 K).", "Measured on Se (amorphous): formation enthalpy 5 kJ/mol, or 0.052 eV/atom (relative to trigonal Se).", "Measured on Se (amorphous, vitreous): formation enthalpy 5 kJ/mol (298 K).", "Measured on Se (P3221): smallest direct gap 1.95 eV (at an unstated temperature).", "Measured on Se (P21/c): volume 28.47 Å³/atom (173 K, diffraction)."], "notes_on_the_results": {"notes": ["DFT reaches this structure both by itself and after a learned potential has taken the relaxation's first steps. No distortion of lower symmetry was looked for, except any that an order of spins or orbitals brings, so the crystal may be unstable against one.", "The crystal's relaxation began in space group P1 with 4 atoms in the primitive cell, and ended within 0.03 Å of the higher symmetry of space group C222_1.", "The strongest bonds, judged by their lengths, form chains, and the shortest contact between those is Se–Se at 3.46 Å.", "Another structure of this formula, a measured one (COD 9008579) in space group P3_221, lies 39 meV per atom below the crystal. That structure has a formation energy of 0.000 eV per atom and 26.8 Å³ per atom, and is listed with 3 atoms in its primitive cell. On its own mesh of k-points, that structure's gap is 1.1 eV in r²SCAN+rVV10.", "No moments survive from a start with parallel spins.", "The band gap is indirect, from a point near k = (0, 1, 0.44) to a point near k = (0.43, 0.43, 0). The least direct gap lies at a point near k = (0.44, 0.01, 0.12). Here k is in the reciprocal axes of the conventional cell."]}, "run_times": {"relaxation_and_ground_state": ["The learned potential PET-MAD, first guess at the structure, which DFT may not use (4 atoms): 9 s on 4 vCPUs (AMD EPYC).", "r²SCAN+rVV10 single point, 2 runs (4 atoms, spin-polarised): 9 s (80 k-points) and 9 s (64 k-points) on 4 vCPUs (AMD EPYC).", "r²SCAN+rVV10 relaxation, 4 runs (4 atoms): from 10 s (48 k-points, 10 steps) to 28 s (90 k-points, 10 steps) on 4 vCPUs (AMD EPYC), summing to 71 s.", "r²SCAN+rVV10 relaxation (4 atoms, 336 k-points, 8 steps): 21 s on 16 vCPUs (AMD EPYC).", "r²SCAN+rVV10 single point with band energies, 3 runs (4 atoms, 90 k-points): from 10 s (bands at 259 k-points) to 12 s (bands at 105 k-points) on 4 vCPUs (AMD EPYC), summing to 34 s.", "Together these used 14 vCPU-minutes."]}}